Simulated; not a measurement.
{"formula": "CdCrO3", "space_group": "P-1", "property": "relaxed structure and formation energy", "method": {"name": "r²SCAN+U (U = 1 eV on Cr)", "program": "dft", "known_error": "On oxides and halides with a U in our tests, it missed measured formation enthalpies by 0.03 eV per atom and volumes by 1% on average. Its competing phases and elements may have used any of our builds. Put on one zero, their energies agreed within 0.13 meV per atom in nine of ten, but about one magnetic run in fifty ended in another state."}, "notes": ["A learned potential took the relaxation's first steps, and DFT finished it. No distortion of lower symmetry was looked for, except any that an order of spins or orbitals brings, so the crystal may be unstable against one.", "The hull is built from a list of measured and predicted phases of these elements, in the same method. Most of those were relaxed by a learned potential and then loosely by DFT, which in a few left the potential's cell as it was.", "The energies of the metals with a U, and of O₂, F₂ and Cl₂, each have a shift that is fitted to measured formation enthalpies.", "A label such as O1 counts that element's sites, in the structure's order.", "The formation energy is relative to hcp Cd, Cr's fitted energy and O₂'s fitted energy.", "r²SCAN+U can choose the wrong magnetic order, or give one to a crystal that really has none.", "With a U, an order of the d orbitals can distort a crystal far more than it really does."], "caution": "Some of these results are doubtful; see the notes after them.", "structure": {"cell": {"a": 5.078, "b": 5.184, "c": 5.702, "alpha": 93.64, "beta": 113.55, "gamma": 119}, "sites": [["Cd", "2i", 0.2253, 0.3559, 0.0972], ["Cr", "2i", 0.1877, 0.8305, 0.5286], ["O", "2i", 0.0323, 0.9755, 0.7171], ["O", "2i", 0.2624, 0.5721, 0.7033], ["O", "2i", 0.329, 0.806, 0.2735]], "relaxed_in": "r²SCAN+U (U = 1 eV on Cr)", "before_relaxation": {"source": "a calculated one from the Open Quantum Materials Database", "space_group": "R-3", "cell": {"a": 5.213, "c": 14.668}, "sites": [["Cd", "6c", 0, 0, 0.1325], ["Cr", "6c", 0, 0, 0.3399], ["O", "18f", 0.0124, 0.3958, 0.9263]]}}, "values": {"formation_energy_eV_per_atom": -1.758, "energy_above_hull_meV_per_atom": 64, "band_gap_eV": 0.42, "gap_is_direct": false, "least_direct_gap_eV": 0.54, "density_g_per_cm3": 6.19, "volume_Å3_per_atom": 11.4, "magnetic_order": "ferromagnetic", "kind_of_order_is_decided_in_this_method": true, "net_moment_μB_per_formula_unit": 2.0, "dimensions_of_bonding": 3, "is_polar": false, "nearest_neighbours_Å": {"Cr–O": 1.81, "Cd–O": 2.2}, "neighbours": {"Cd": "6 O at 2.20 to 2.61 Å, 3 Cd (1 at 3.06, 1 at 3.14 and 1 at 3.19 Å) and 1 Cr at 3.11 Å [CdO₆ octahedron, uneven bonds, angles 66 to 107°]", "Cr": "6 O at 1.81 to 2.06 Å [CrO₆ octahedron, uneven bonds, angles 76 to 102°]", "O1": "2 Cr at 1.87 and 2.06 Å and 2 Cd at 2.22 and 2.33 Å", "O2": "2 Cr at 1.81 and 1.98 Å (100° apart) and 2 Cd at 2.20 and 2.61 Å", "O3": "2 Cr at 1.88 and 1.97 Å (100° apart) and 2 Cd at 2.20 and 2.41 Å"}, "shortest_distances_of_other_pairs_Å": {"Cr–Cr": 2.92}, "lowest_mixture_of_other_formulas": [{"formula": "CdCr2O4", "space_group": "Fd-3m", "share_of_atoms": 0.467, "formation_energy_eV_per_atom": -2.118, "structure_is_from": "the Materials Project"}, {"formula": "CdCrO4", "space_group": "Cmcm", "share_of_atoms": 0.4, "formation_energy_eV_per_atom": -1.638, "structure_is_from": "the Materials Project"}, {"formula": "CdO", "space_group": "Fm-3m", "share_of_atoms": 0.133, "formation_energy_eV_per_atom": -1.331, "structure_is_from": "the Materials Project"}], "energy_above_that_mixture_meV_per_atom": 64}, "notes_on_the_results": {"notes": ["The crystal's relaxation began in space group R-3 with 10 atoms in the primitive cell, and didn't keep that symmetry.", "Through its 6 O, Cd shares a face with 1 Cr, edges with 3 Cd, and corners with 9 Cr. Through its 6 O, Cr shares a face with 1 Cd, edges with 3 Cr, and corners with 9 Cd.", "Another structure of this formula, one built by analogy with a form of CdVO₃, in space group Pnma, lies 17 meV per atom above the crystal.", "Occupations of the d shells' natural orbitals, out of 1 for each spin, with U = 1 eV on Cr: Cr, majority 0.97, 0.96, 0.43, 0.41, 0.35 and minority 0.32, 0.29, 0.20, 0.13 × 2.", "The electrons with a U may settle in several states, and this is the lowest that a search found in this cell. The orbitals with a U have less symmetry than the starting structure, and the atoms were free to follow.", "The band gap is indirect, from the zone-boundary point k = (0.5, −0.5, 0) to a point near k = (−0.41, 0.18, 0.51). Both edges of the gap belong to the majority spin. The least direct gap within one spin lies at the zone-boundary point k = (0.5, −0.5, 0). Here k is in the reciprocal axes of the conventional cell.", "In our tests on oxides of tetravalent or pentavalent Cr, so narrow a gap in r²SCAN with a U was typically a quarter of HSE06's. So it may be several times too narrow, though the only one that we could set against measurement was too wide."]}, "run_times": {"relaxation_and_ground_state": ["The learned potential PET-OMat, first guess at the structure, which DFT may not use (10 atoms): 10 s on 4 vCPUs (AMD EPYC).", "r²SCAN+U single point, 19 runs: from 9 s to 74 s (both of those: 10 atoms, 98 k-points, spin-polarised) on 4 vCPUs (Intel Xeon), summing to 7.0 min.", "r²SCAN+U single point, 50 runs (spin-polarised): from 5 s (10 atoms, 240 k-points, light settings) to 59 s (20 atoms, 200 k-points, light settings) on 16 vCPUs, summing to 14 min.", "r²SCAN+U search for the lowest filling of the orbitals, 3 runs (spin-polarised, light settings): from 23 s (20 atoms, 12 k-points) to 92 s (10 atoms, 3×3×3 k-mesh) on 4 vCPUs (Intel Xeon), summing to 3.0 min.", "r²SCAN+U relaxation, 5 runs (spin-polarised): from 14 s (10 atoms, 180 k-points, 10 steps) to 1.8 min (20 atoms, 90 k-points, 12 steps) on 16 vCPUs, summing to 3.5 min.", "r²SCAN+U single point, 2 runs (10 atoms, spin-polarised, light settings): 25 s (245 k-points) and 33 s (6×6×6 k-mesh) on 4 vCPUs (Intel Xeon).", "r²SCAN+U single point, 2 runs (20 atoms, spin-polarised, light settings): 10 s (108 k-points) and 18 s (196 k-points) on 16 vCPUs (Intel Xeon).", "r²SCAN+U single point with band energies, 3 runs (10 atoms, 392 k-points, spin-polarised): from 25 s (bands at 38 k-points) to 39 s (bands at 547 k-points) on 16 vCPUs (Intel Xeon), summing to 90 s.", "Together these used 5.9 vCPU-hours."]}}